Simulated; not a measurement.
{"material": "amorphous Al₆₁Mg₂₃Sr₁₆ oxynitride with 47% N", "nominal_atomic_percent": {"Al": 29.66, "Mg": 11.18, "N": 24.15, "O": 27.23, "Sr": 7.78}, "how_its_cells_were_made": "The learned potential PET-MAD-S 1.6 cooled 6 melts of about 101 atoms (starting temperature 3400 to 3700 K) at 75 to 81 K/ps, with its pressure corrected to DFT's, to 45% of their starting temperature, and then to 300 K in a few ps. VASP, in r²SCAN+rVV10 without spin, then relaxed each glass's atoms and volume at 0 K. Springs kept the hot anions from pairing. So fast a quench leaves more disorder than a real glass has, and the composition may really crystallise or unmix.", "cell": "Number 5 of 6. One cell's values scatter about the glass's.", "atoms_in_the_cell": {"Al": 30, "Mg": 11, "N": 24, "O": 28, "Sr": 8}, "structure": {"method": "A learned potential's quench, last relaxed in r²SCAN+rVV10 by our DFT code.", "cubic_cell_side_angstrom": 10.811, "positions_angstrom": {"Al": [[0.79, 4.44, 1.5], [0.69, 0.66, 5.55], [0.28, 8.24, 5.33], [9.79, 2.61, 7.09], [5.1, 6.04, 5.72], [5.76, 10.43, 9.74], [8.08, 8.03, 9.03], [9.48, 0.49, 2.07], [6.97, 1.12, 0.42], [1.53, 1.16, 1.03], [4.71, 10.79, 2.02], [6.4, 3.19, 9.82], [4.1, 5.7, 8.52], [3.13, 8.13, 3.41], [6.31, 1.45, 4.8], [1.39, 1.73, 8.32], [9.89, 6.45, 0.2], [4.75, 8.26, 8.64], [7.55, 4.29, 5.47], [0.24, 7.72, 8.43], [9.92, 5.67, 3.95], [0.97, 4.88, 9.13], [7.36, 7.08, 3.79], [2.69, 10.39, 10.2], [8.63, 9.88, 4.4], [7.26, 1.63, 7.58], [9.91, 10.29, 7.18], [1.96, 9.47, 7.66], [1.38, 6.77, 2.56], [4.72, 6.52, 2.67]], "Mg": [[0.52, 2.45, 3.54], [3.06, 7.64, 6.18], [4.04, 0.49, 7.35], [8.22, 7.19, 6.32], [7.36, 8.9, 1.45], [2.06, 10.47, 3.04], [8.89, 2.25, 4.54], [4.7, 3.15, 7.24], [2.44, 7.29, 10.77], [8.62, 4.98, 8.46], [10.59, 8.89, 2.39]], "N": [[1.21, 7.94, 6.88], [5.08, 4.21, 9.06], [0.25, 3.3, 8.3], [0.41, 10.77, 1.79], [6.06, 10.39, 0.79], [1.3, 8.28, 3.73], [10.67, 2.3, 5.53], [9.49, 8.85, 8.22], [10.47, 6.16, 9.24], [0.9, 0.19, 7.37], [8.05, 3.38, 7.06], [5.71, 1.34, 6.53], [6.6, 1.34, 9.34], [8.76, 9.71, 2.61], [3.22, 0.45, 1.07], [4.12, 10.05, 9.05], [1.63, 8.85, 9.49], [0.78, 5.15, 3.22], [4.2, 7.09, 4.46], [4.64, 6.99, 7.28], [10.23, 9.94, 5.36], [3.09, 7.05, 1.91], [6.86, 5.94, 5.2], [1.42, 1.12, 10.03]], "O": [[8.99, 0.97, 7.64], [9.96, 6.84, 5.3], [6.24, 7.53, 2.45], [1.7, 4.8, 10.8], [5.31, 0.97, 3.43], [7.6, 8.51, 4.92], [4.28, 4.41, 5.77], [7.69, 6.61, 8.12], [3.89, 9.66, 3.18], [2.42, 5.24, 8.22], [1.38, 2.79, 1.74], [6.18, 2.67, 0.77], [0.31, 7.34, 1.18], [3.01, 2.18, 7.73], [6.79, 3.08, 4.36], [9.95, 4.79, 0.92], [8.69, 0.87, 0.5], [7.81, 0.57, 4.82], [9.49, 2.12, 2.73], [9.04, 4.28, 4.48], [3.35, 9.63, 6.48], [7.84, 4.18, 10.08], [6.46, 8.85, 9.11], [4.21, 7.0, 9.84], [8.72, 6.44, 2.88], [8.41, 7.58, 10.79], [5.32, 4.99, 2.11], [1.87, 1.09, 4.29]], "Sr": [[7.79, 4.07, 2.2], [1.72, 4.19, 6.13], [9.82, 2.75, 10.44], [4.37, 3.28, 3.45], [6.24, 6.07, 10.77], [5.36, 9.48, 5.1], [3.43, 2.97, 10.49], [10.38, 10.14, 10.21]]}}, "density": {"method": "The volume that VASP's r²SCAN+rVV10 gave after the learned potential's quench.", "known_error": "It was 4% from the measured density (root mean square) in 45 oxide glasses and dense films.", "g_per_cm3": 3.37}, "thermal_conductivity": {"method": "Calculated by the harmonic theory of Allen and Feldman, in r²SCAN+rVV10 without spin, by our plane-wave PAW DFT code. That relaxed the cell's atoms again at its volume, to 0.003 eV/Å, and found its force constants by perturbation theory, at 500 eV and Γ. They were interpolated to 4×4×4 wavevectors, with the long-ranged forces of the Born charges. A mode's diffusivity sums its couplings to the others by the heat flux, and we gave that sum's delta function a Gaussian's standard deviation of 1.4 meV, which is four spacings of the lower half of the modes. The modes have Bose–Einstein statistics, and the structure is frozen at every temperature. Anharmonicity, the long free paths of sound waves, any electrons' heat and a film's interfaces are left out.", "known_error": "It usually reads low, and it failed its check on films. For about 55 bulk oxide glasses at room temperature, it gave a median 0.8 of the measured value, and 0.65 to 1.1 for eight in ten. About a quarter of those were measured as diffusivities, which we multiplied by our own heat capacities. For 19 oxide and nitride films the median was 0.8 too, but that range was 0.5 to 1.6, and it predicted the changes between one laboratory's films no better than assuming none. In–Zn and In–Ga–Zn oxides read 0.45 to 0.75, and no oxide of Hf or Zr could be checked. Other temperatures are nearly unchecked, and the cold values can be much lower still, as Si₃N₄'s was at 100 K.", "at_300_k_w_per_m_k": 1.07, "along_x_y_and_z_at_300_k_w_per_m_k": [1.04, 1.14, 1.02], "by_temperature_w_per_m_k": {"100 K": 0.432, "150 K": 0.671, "200 K": 0.85, "250 K": 0.978, "300 K": 1.07, "400 K": 1.19, "500 K": 1.25, "600 K": 1.29}}, "dielectric_response": {"method": "Perturbation theory in r²SCAN+rVV10 by our DFT code, on a shifted 2×2×2 mesh, with the ions' part from the harmonic modes at Γ. One soft mode can dominate that part in a cell.", "known_error": "These weren't themselves checked against measurements. In 356 oxide cells both constants were a median 2% above those of a method in VASP, whose static constant erred by about 25% against measured oxides. That one was 1.6 to 1.8 times too high for five of nine films with much La or Zr, and only 0.4 to 0.6 of the four highest measured constants, those of Nb₂O₅, SrTa₂O₆, LaLuO₃ and a bismuth borate.", "electronic_dielectric_constant": 3.58, "static_dielectric_constant": 10.8, "mean_born_charges_e": {"Al": 2.45, "Mg": 1.95, "N": -2.36, "O": -2.07, "Sr": 2.49}}, "run_times": ["r²SCAN+rVV10 relaxation, perturbation theory with a field and Allen–Feldman sums in our DFT code (101 atoms): 486 s on 16 vCPUs (AMD EPYC)."]}